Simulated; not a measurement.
{"formula": "BaGeB2Se6", "space_group": "P1", "property": "refractive index and optical absorption", "method": {"name": "r²SCAN by independent particles, moved to HSE06's gap, without excitons, local fields, phonons or spin–orbit coupling", "program": "dft", "known_error": "In our tests on 54 crystals with direct gaps over 1.2 eV, it missed the refractive index measured below the gap by 3% on average, while Abbe numbers were about a quarter too high, and absorption near the edge was often only half the measured."}, "notes": ["The onsets share the error of HSE06's gap. In our tests on 150 semiconductors to which it gave 1 to 4 eV, HSE06 missed the measured gap by 0.3 eV on average, and was up to about 1 eV too narrow in ionic ones.", "Coordinates of k are in the reciprocal axes of the conventional cell.", "The remaining notes are on the crystal's structure and ground state.", "The gap in r²SCAN is typically 20 to 30% too narrow, by our tests."], "caution": "Some of these results are doubtful; see the notes after them.", "structure": {"cell": {"a": 6.151, "b": 6.289, "c": 6.422, "alpha": 102.78, "beta": 98.16, "gamma": 100.88}, "sites": [["Ba", "1a", 0, 0, 0], ["Ge", "1a", 0.4555, 0.2016, 0.5928], ["B", "1a", 0.185, 0.6051, 0.4301], ["B", "1a", 0.6118, 0.4665, 0.1904], ["Se", "1a", 0.1144, 0.3165, 0.5376], ["Se", "1a", 0.3106, 0.565, 0.1492], ["Se", "1a", 0.3901, 0.8558, 0.6922], ["Se", "1a", 0.5648, 0.1526, 0.2479], ["Se", "1a", 0.7351, 0.4302, 0.8992], ["Se", "1a", 0.8817, 0.7108, 0.3939]], "relaxed_in": "r²SCAN", "starting_structure": "a guess, made by putting other elements into another crystal's structure, and relaxing or resizing it with learned potentials"}, "values": {"refractive_index_at_long_wavelengths": 2.6, "electronic_permittivity": 6.78, "refractive_index_at_589_nm": 2.81, "refractive_index_at_589_nm_by_polarisation": {"at 31° from a": 2.72, "at 36° from b": 2.76, "at 38° from c": 2.94}, "birefringence_at_long_wavelengths": 0.144, "birefringence_at_589_nm": 0.223, "abbe_number": 8.4, "onset_of_direct_absorption_at_1_per_μm_eV": 2.89, "onset_above_band_gap_eV": 0.22, "onset_of_direct_absorption_at_10_per_μm_eV": 2.97, "direct_absorption_at_589_nm_per_μm": 0, "efficiency_of_an_ideal_solar_cell_0.5_μm_thick_by_direct_absorption_percent": 5.4}, "ground_state": {"method": "r²SCAN", "program": "dft", "energy_above_hull_meV_per_atom": 0, "magnetic_order": "none"}, "notes_on_the_results": {"notes": ["Every transition is moved up by 0.54 eV, which makes the least direct gap 2.87 eV, as in HSE06. The band gap in HSE06 is 2.68 eV, and without phonons nothing is absorbed between the two.", "The transition across r²SCAN's least direct gap, at a point near k = (−0.45, 0.1, 0.37), is weak: its Kane energy 2|p|²/m is 0.28 eV, as a mean over polarisations. The first transition at that point whose mean Kane energy is 1 eV or more lies 1.95 eV higher.", "The polarisations' onsets lie close together: their spread, from where one reaches 1 per μm to where all do, is 0.05 eV.", "Up to 10 eV, the mean ε₂, smoothed, has a peak of 11 at 6.2 eV.", "Sunlight (AM1.5G) offers 4.2 mA/cm² above the band gap of 2.68 eV, of which a film 500 nm thick on a mirror, with no reflection at its front, absorbs 2.5 by direct transitions. With only the radiative loss of a perfect absorber with that gap, a film's efficiency would be 5.4%.", "Spin–orbit coupling, which is left out, narrows the band gap by 0.09 eV, and may move the onsets by as much."]}, "run_times": {"this_property": ["HSE06 single point with band energies (10 atoms, 48 k-points, bands at 11 k-points): 49 s on 16 vCPUs (AMD EPYC).", "r²SCAN single point with independent-particle optics, 2 runs (10 atoms, 96 k-points): 53 s (1 k-point for the optics, 23 empty bands) and 11 min (49 empty bands) on 4 vCPUs (AMD EPYC).", "Together these used 60 vCPU-minutes."]}}